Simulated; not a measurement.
{"material": "amorphous SiO₂/largely crystalline HfO₂ with an oxide layer of Te", "family": "dipole layers between amorphous silica and largely crystalline hafnia", "design": {"dopant": "Te", "codopant": null, "share": 50}, "added_cations_1e14_per_cm2": {"Te": 7.26}, "method": "Learned potentials made this structure. NEP89 quenched the two films, and PET-MAD relaxed them, and then, with every mass set to 25 u, melted the middle of the stack at 5000 K, held it at 3200 K for 4.5 ps, cooled it to 1400 K in 9 ps and then to 100 K, and relaxed it. r²SCAN at 500 eV (PAW, Γ point, dipole correction) then relaxed it for up to 12 steps, towards 0.12 eV/Å. Atoms tagged 0 stayed where the potentials put them, and those tagged 2 moved as one body. The undoped stacks' and crystalline oxides' values were calculated beforehand in the DFT code, with the same PAW files. A threshold shift is the vacuum step of a blank, which is the same stack with a layer of HfO₂, less this stack's.", "check_against_measurements": "This method missed its check: for six elements, differences between mean shifts were 0.32 V off, where 0.25 was allowed and predicting no change gives 0.44. That supports a large change's direction, and not its size. The other quantities are unchecked. No measured shift was compared for Te.", "limits": "There is no silicon channel, gate metal or fixed charge, and the layer was put at the interface by hand. The potentials have no explicit long-range electrostatics. PET-MAD's energies favour large dipoles more than r²SCAN's do, so it probably exaggerates differences between layers. The slab's free faces can set its gap. The melt's height is fixed by an assumed volume for each oxide, which the added thickness mostly repeats.", "note": "This is one small glass. Its step scatters from glass to glass by 0.6 to 1.2 V, depending on the layer, so only the mean of many is a prediction. A state's shares are as the DFT code divides it among the atoms, and another division would give other shares.", "zero_of_the_shifts": "The blank only adds HfO₂ to HfO₂, which should shift nothing, yet its vacuum step lies 0.26 ± 0.05 V from that of the stack with no layer, for an unknown cause. So the zero of these shifts is unsure by about that much, and those from the blank were mostly more negative than the measured ones.", "threshold_shift_of_all_cells_V": {"mean": -0.907, "standard_error": 0.072, "cells": 128, "mean_from_the_stack_with_no_layer": -0.642}, "r2SCAN": {"vacuum_step_hafnia_less_silica_eV": -0.91, "slab_gap_eV": 3.221, "highest_filled_state_shares": {"O": 0.77, "Si": 0.0, "Hf": 0.01, "Te": 0.21}, "lowest_empty_state_shares": {"O": 0.47, "Si": 0.02, "Hf": 0.01, "Te": 0.51}, "threshold_shift_V": -0.583, "largest_force_left_eV_per_angstrom": 0.319, "dopants": {"Te": {"effective_coordination_number": 3.66, "oxygen_bond_angstrom": 1.962, "share_of_its_oxygens_on_Si": 0.32, "share_of_its_oxygens_on_Hf": 0.48}}, "Si_O_Si_bridges": 43, "oxygens_on_one_Si": 10, "O_O_bonds": 0}, "HSE06_on_that_structure": {"vacuum_step_hafnia_less_silica_eV": -1.006, "slab_gap_eV": 4.099}, "structure_from_the_learned_potentials": {"cell_angstrom": [10.5, 10.5, 30.0], "elements": "O Si Si O O Si Si O O Si O O Si O O O O O Si O O O O O O O O O Si O O Si O O O Si Si O O O Si O O O Si O O Si O O Si Si Si O Si O O O O Si O O Si Si Si O Si Si O O O O Hf Hf O Hf Hf O O O Hf Hf O O O O O O O O O O Hf O O O Hf Hf Hf O O O O O O Hf O Hf O O O O O O O O O Hf Hf Hf O O O Hf O O O Hf O O Hf Hf Hf O O Hf O O Hf O O Hf O Hf Te O O O O O Te O O O O O O Te Te O Te O Te O Te O Te O", "tags": "100010111110100100110000101010101110111100001000010111000110101000100110121112112212122212122221121221112221121211222221211111121211212222111122111111111111111111111111", "positions_angstrom": [[10.298, 0.092, 9.933], [2.773, 7.508, 6.084], [5.548, 6.995, 6.888], [3.584, 1.217, 7.829], [4.057, 2.684, 12.508], [3.217, 6.475, 8.594], [8.991, 5.259, 10.318], [5.646, 1.983, 14.612], [4.386, 0.209, 12.932], [4.655, 9.803, 11.592], [7.83, 2.616, 9.176], [2.497, 7.604, 7.684], [5.17, 1.651, 13.108], [8.548, 8.969, 5.926], [0.393, 4.509, 6.663], [10.325, 8.994, 12.055], [6.854, 7.806, 7.4], [10.115, 5.268, 9.026], [3.985, 1.505, 9.45], [3.656, 8.542, 11.713], [9.142, 8.653, 8.496], [6.147, 5.694, 6.127], [2.276, 0.732, 5.697], [8.913, 0.657, 7.463], [9.437, 4.378, 11.637], [10.33, 0.14, 5.319], [0.947, 0.93, 12.153], [8.212, 4.478, 7.37], [10.233, 0.052, 11.562], [4.796, 1.503, 5.547], [9.609, 0.992, 17.277], [2.027, 4.667, 6.616], [3.15, 6.488, 10.19], [8.737, 0.444, 12.054], [4.378, 0.078, 10.179], [0.05, 9.358, 8.917], [6.467, 3.522, 9.35], [8.012, 4.982, 14.12], [6.273, 9.504, 11.674], [1.369, 6.946, 11.97], [6.69, 4.342, 6.827], [7.545, 0.778, 5.203], [4.416, 7.71, 5.932], [2.776, 3.269, 6.207], [7.25, 0.307, 11.41], [5.593, 3.934, 7.97], [2.401, 5.958, 5.649], [9.656, 5.201, 7.478], [9.346, 6.672, 6.867], [6.777, 3.858, 16.114], [8.824, 0.057, 5.931], [6.788, 2.235, 15.811], [0.165, 7.693, 11.163], [0.813, 8.203, 9.77], [1.202, 10.078, 6.024], [2.55, 5.073, 8.105], [4.798, 6.534, 8.248], [9.317, 6.787, 10.926], [5.24, 2.544, 9.868], [6.364, 1.635, 5.96], [7.378, 4.852, 9.994], [6.475, 1.238, 7.542], [6.932, 5.272, 15.354], [3.366, 1.736, 6.314], [7.773, 1.135, 8.526], [0.888, 9.844, 7.615], [2.989, 7.069, 11.666], [8.456, 7.984, 7.192], [6.737, 3.186, 5.715], [6.42, 1.456, 17.184], [7.465, 0.203, 9.796], [1.851, 8.677, 5.431], [4.534, 3.033, 20.603], [4.579, 2.121, 24.371], [7.644, 9.73, 15.57], [8.112, 3.269, 20.698], [1.055, 8.396, 20.669], [2.828, 0.973, 24.795], [1.03, 4.573, 19.29], [0.013, 3.617, 13.874], [2.826, 10.038, 23.268], [6.331, 10.037, 23.266], [0.942, 5.617, 15.055], [4.579, 3.374, 22.79], [4.548, 9.806, 19.396], [6.331, 8.664, 24.736], [9.829, 8.663, 24.748], [8.09, 8.626, 22.785], [8.242, 4.497, 19.172], [2.826, 6.225, 24.797], [6.375, 9.712, 21.123], [4.579, 0.649, 22.98], [9.826, 4.783, 23.272], [8.078, 5.902, 22.977], [6.33, 0.972, 24.794], [2.76, 9.751, 21.137], [8.103, 8.575, 20.621], [4.578, 7.372, 24.368], [2.777, 5.744, 19.413], [1.07, 8.626, 22.785], [8.081, 3.376, 22.788], [9.828, 9.794, 21.061], [6.538, 2.014, 20.363], [3.202, 10.325, 17.257], [1.078, 0.653, 22.979], [2.825, 4.785, 23.275], [4.577, 5.899, 22.982], [1.079, 3.097, 20.632], [6.259, 4.542, 21.058], [6.33, 3.414, 24.742], [1.198, 1.757, 19.049], [8.081, 0.652, 22.976], [9.647, 2.006, 20.459], [1.096, 7.113, 18.934], [1.077, 3.374, 22.792], [2.824, 8.665, 24.736], [6.328, 6.224, 24.795], [8.081, 2.119, 24.37], [6.328, 4.786, 23.272], [7.831, 8.277, 17.102], [4.58, 8.624, 22.785], [8.067, 10.041, 19.068], [1.104, 9.722, 19.135], [6.139, 0.511, 18.983], [8.215, 7.362, 18.914], [9.844, 4.492, 21.186], [2.756, 7.215, 20.859], [8.08, 7.372, 24.368], [10.016, 5.888, 17.321], [9.824, 3.411, 24.746], [10.033, 0.479, 19.155], [2.822, 0.492, 19.384], [1.075, 7.372, 24.369], [2.85, 4.461, 21.097], [9.825, 6.22, 24.797], [9.829, 10.034, 23.27], [9.828, 0.968, 24.797], [1.076, 5.9, 22.981], [4.559, 8.382, 20.722], [2.652, 2.004, 10.258], [2.821, 1.946, 20.95], [9.788, 5.79, 19.407], [2.828, 3.414, 24.747], [1.078, 2.119, 24.374], [6.106, 5.791, 19.411], [9.697, 8.845, 16.715], [8.227, 1.812, 15.191], [5.989, 9.219, 17.486], [2.516, 5.754, 17.274], [4.421, 1.753, 19.033], [1.016, 6.912, 16.864], [6.377, 7.19, 20.803], [6.461, 1.563, 12.097], [1.99, 2.122, 14.155], [7.336, 6.555, 16.22], [4.532, 6.979, 19.138], [3.243, 4.232, 14.799], [9.297, 0.15, 15.606], [4.665, 9.873, 16.177], [9.829, 7.245, 20.854], [1.488, 3.616, 15.31], [3.693, 6.149, 12.795], [2.135, 2.52, 12.141], [4.518, 4.497, 19.167], [9.747, 5.276, 13.404], [5.515, 5.616, 14.6], [3.714, 6.162, 14.762], [4.196, 8.174, 15.516]]}, "structure_after_r2SCAN": {"cell_angstrom": [10.5, 10.5, 30.0], "elements": "O Si Si O O Si Si O O Si O O Si O O O O O Si O O O O O O O O O Si O O Si O O O Si Si O O O Si O O O Si O O Si O O Si Si Si O Si O O O O Si O O Si Si Si O Si Si O O O O Hf Hf O Hf Hf O O O Hf Hf O O O O O O O O O O Hf O O O Hf Hf Hf O O O O O O Hf O Hf O O O O O O O O O Hf Hf Hf O O O Hf O O O Hf O O Hf Hf Hf O O Hf O O Hf O O Hf O Hf Te O O O O O Te O O O O O O Te Te O Te O Te O Te O Te O", "tags": "100010111110100100110000101010101110111100001000010111000110101000100110121112112212122212122221121221112221121211222221211111121211212222111122111111111111111111111111", "positions_angstrom": [[10.253, 0.087, 9.91], [2.773, 7.508, 6.084], [5.548, 6.995, 6.888], [3.584, 1.217, 7.829], [4.008, 2.652, 12.346], [3.217, 6.475, 8.594], [8.97, 5.217, 10.289], [5.397, 1.843, 14.54], [4.262, 0.162, 12.786], [4.625, 9.737, 11.495], [7.823, 2.614, 9.17], [2.497, 7.604, 7.684], [5.045, 1.592, 12.997], [8.548, 8.969, 5.926], [0.393, 4.509, 6.663], [10.248, 8.958, 12.02], [6.854, 7.806, 7.4], [10.115, 5.268, 9.026], [3.988, 1.47, 9.436], [3.618, 8.491, 11.584], [9.142, 8.653, 8.496], [6.147, 5.694, 6.127], [2.276, 0.732, 5.697], [8.913, 0.657, 7.463], [9.446, 4.247, 11.51], [10.33, 0.14, 5.319], [0.924, 0.864, 12.072], [8.212, 4.478, 7.37], [10.18, 0.018, 11.538], [4.796, 1.503, 5.547], [9.253, 0.653, 16.971], [2.027, 4.667, 6.616], [3.128, 6.402, 10.191], [8.688, 0.413, 12.036], [4.417, 0.022, 10.077], [0.05, 9.358, 8.917], [6.45, 3.511, 9.354], [8.123, 4.572, 14.083], [6.24, 9.45, 11.639], [1.327, 6.925, 11.944], [6.69, 4.342, 6.827], [7.545, 0.778, 5.203], [4.416, 7.71, 5.932], [2.776, 3.269, 6.207], [7.203, 0.263, 11.393], [5.593, 3.934, 7.97], [2.401, 5.958, 5.649], [9.656, 5.201, 7.478], [9.346, 6.672, 6.867], [6.649, 3.598, 16.001], [8.824, 0.057, 5.931], [6.595, 1.978, 15.679], [0.116, 7.656, 11.145], [0.787, 8.185, 9.764], [1.202, 10.078, 6.024], [2.55, 5.073, 8.105], [4.798, 6.534, 8.248], [9.278, 6.731, 10.922], [5.224, 2.529, 9.85], [6.364, 1.635, 5.96], [7.343, 4.843, 9.983], [6.475, 1.238, 7.542], [6.901, 4.929, 15.118], [3.366, 1.736, 6.314], [7.773, 1.135, 8.526], [0.888, 9.844, 7.615], [2.941, 7.035, 11.654], [8.456, 7.984, 7.192], [6.737, 3.186, 5.715], [6.238, 1.136, 17.007], [7.444, 0.193, 9.78], [1.851, 8.677, 5.431], [4.166, 2.512, 20.235], [4.213, 1.581, 23.993], [7.355, 9.433, 15.221], [7.759, 2.76, 20.322], [0.694, 7.883, 20.316], [2.462, 0.433, 24.417], [0.671, 4.051, 18.913], [0.024, 3.393, 13.704], [2.46, 9.499, 22.89], [5.965, 9.497, 22.888], [0.814, 5.422, 14.807], [4.212, 2.834, 22.411], [4.196, 9.283, 19.025], [5.964, 8.124, 24.358], [9.463, 8.124, 24.369], [7.723, 8.086, 22.406], [7.88, 4.002, 18.8], [2.46, 5.686, 24.418], [6.026, 9.196, 20.731], [4.212, 0.11, 22.602], [9.46, 4.244, 22.894], [7.712, 5.362, 22.598], [5.963, 0.432, 24.416], [2.403, 9.223, 20.756], [7.754, 8.026, 20.251], [4.212, 6.832, 23.99], [2.407, 5.238, 19.098], [0.704, 8.086, 22.406], [7.715, 2.836, 22.409], [9.456, 9.264, 20.666], [6.15, 1.503, 20.069], [2.801, 9.803, 16.88], [0.711, 0.113, 22.601], [2.459, 4.245, 22.896], [4.211, 5.359, 22.603], [0.702, 2.576, 20.254], [5.895, 4.036, 20.663], [5.964, 2.874, 24.364], [0.839, 1.228, 18.692], [7.714, 0.113, 22.598], [9.261, 1.474, 20.063], [0.751, 6.603, 18.647], [0.711, 2.835, 22.414], [2.458, 8.125, 24.358], [5.962, 5.684, 24.417], [7.714, 1.58, 23.992], [5.962, 4.246, 22.893], [7.513, 8.036, 16.821], [4.213, 8.084, 22.406], [7.682, 9.488, 18.643], [0.756, 9.193, 18.76], [5.784, 0.028, 18.681], [7.902, 6.873, 18.533], [9.479, 3.963, 20.803], [2.408, 6.691, 20.544], [7.714, 6.832, 23.989], [9.75, 5.492, 16.922], [9.458, 2.872, 24.368], [9.69, -0.042, 18.765], [2.463, -0.033, 19.006], [0.709, 6.833, 23.991], [2.476, 3.924, 20.73], [9.459, 5.68, 24.418], [9.462, 9.494, 22.892], [9.462, 0.429, 24.419], [0.71, 5.36, 22.602], [4.201, 7.861, 20.35], [2.62, 1.892, 10.216], [2.464, 1.423, 20.567], [9.42, 5.297, 19.003], [2.462, 2.875, 24.369], [0.711, 1.579, 23.996], [5.739, 5.268, 19.016], [9.381, 8.564, 16.447], [7.96, 1.528, 14.928], [5.564, 8.859, 17.008], [2.19, 5.349, 16.978], [4.063, 1.239, 18.644], [0.746, 6.557, 16.575], [6.031, 6.659, 20.407], [6.394, 1.505, 12.067], [2.036, 1.916, 14.018], [7.062, 6.299, 15.922], [4.167, 6.458, 18.784], [3.093, 4.121, 14.439], [8.994, -0.142, 15.28], [4.275, 9.624, 15.759], [9.464, 6.703, 20.509], [1.472, 3.415, 15.132], [3.621, 6.152, 12.814], [2.09, 2.45, 12.049], [4.146, 3.982, 18.803], [9.764, 5.079, 13.315], [5.605, 5.162, 14.108], [3.939, 5.906, 14.68], [3.858, 8.076, 14.788]]}, "run_times": ["melt and quench of 2 cells with the learned potential PET-MAD, 64 runs (168 atoms): 2,813 to 6,024 s each on 4 vCPUs (AMD EPYC, Intel Xeon).", "r²SCAN relaxation, 128 runs (168 atoms): 122 to 810 s each on 16 vCPUs (AMD EPYC, Intel Xeon).", "HSE06 single point, 4 runs (168 atoms): 427 to 714 s each on 16 vCPUs (AMD EPYC, Intel Xeon)."]}